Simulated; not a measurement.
{"formula": "BaSrS2", "space_group": "R3m", "property": "orbital make-up of the electronic states", "method": {"name": "r²SCAN+rVV10, with Löwdin's projections of the states", "program": "our DFT code", "known_error": "In our tests on 61 crystals, our DFT code and VASP agreed within 0.05 eV on a centre and 1 point on a share nine times in ten, but another choice of orbitals often changes a share by 10 to 60% of itself, and typically moves a centre by 0.1 eV, or by 0.3 for an early metal's d and 0.7 for a metal's p."}, "notes": ["Our DFT code projects the states on free atoms' orbitals, made orthogonal by Löwdin's method, and our own script averages over energy, so counts and shares are approximate.", "A shell's centre is the mean energy of the middle 80% of its filled states, over all its element's atoms, and its marks are the means around their 10% and 90% points. Its count includes its share of the bonds, so a formally empty shell has one too.", "Energies are from the valence-band top, and states are counted down to −17 eV. A shell may have gaps between its marks, so its centre is a mean and needn't be a level. Weight in a distant band can pull a mark far out, and the centre too.", "The shares of the highest filled and the lowest empty state are means over any states that are degenerate with them. Those within 0.3 eV can differ, since a flatter band nearby can outweigh that state.", "The rest of the states lies in shells that aren't named, such as most elements' outer s, or in no orbital, as between the atoms. Most metals' empty p shells aren't projected on, so their neighbours' counts and shares take in part of that weight.", "The empty d shells of Ba and Sr are projected on for the shares, and not for the counts.", "The d shells of Ba and Sr are wide enough to take in part of the neighbours' states, so their weight in the filled states can be too high.", "These states are calculated without spin–orbit coupling, which would split Ba 5p.", "The remaining notes are on the crystal's structure and ground state.", "The gap in r²SCAN+rVV10 is typically 20 to 30% too narrow, by our tests."], "caution": "The crystal's structure or ground state is in some doubt; see the notes after the results.", "structure": {"cell": {"a": 4.28, "c": 22.439}, "sites": [["Ba", "3a", 0, 0, 0], ["Sr", "3a", 0, 0, 0.169], ["S", "3a", 0, 0, 0.5796], ["S", "3a", 0, 0, 0.7566]], "relaxed_in": "r²SCAN+rVV10", "starting_structure": "a calculated one from the Alexandria database"}, "values": {"filled_shells": {"Ba 5p": {"electrons_per_atom": 6.0, "centre_eV": -11.97, "lower_mark_eV": -12.6, "upper_mark_eV": -10.6}, "S 3p": {"electrons_per_atom": 5.5, "centre_eV": -1.06, "lower_mark_eV": -1.9, "upper_mark_eV": -0.5}}, "shares_within_0.3_eV_of_the_valence_band_top_percent": {"S 3p": 91, "Ba 5d": 4, "Sr 4d": 2, "the rest": 3}, "shares_within_0.3_eV_of_the_conduction_band_bottom_percent": {"Ba 5d": 57, "Sr 4d": 33, "S 3p": 4, "the rest": 6}, "shares_of_the_highest_filled_state_percent": {"S 3p": 97, "the rest": 3}, "shares_of_the_lowest_empty_state_percent": {"Ba 5d": 54, "Sr 4d": 38, "S 3p": 3, "the rest": 5}}, "ground_state": {"method": "r²SCAN+rVV10", "program": "our DFT code", "energy_above_hull_meV_per_atom": 85, "magnetic_order": "none"}, "notes_on_the_results": {"notes": ["The highest energy at which Ba 5p holds most of the states is −11.67 eV, and the next band begins 0.50 eV above that.", "The remaining notes are on the crystal's structure and ground state.", "Another structure of this formula, one from Alexandria in space group R-3m, lies 72 meV per atom below the crystal."]}, "run_times": {"this_property": ["Our DFT code, r²SCAN+rVV10 single point with density of states, 2 runs (4 atoms, 7×7×7 k-mesh, 15×15×15 k-mesh for the density of states): 13 to 21 s each on 16 vCPUs (Intel Xeon).", "Of these, the runs added for the analysis of the shells (methods run: r²SCAN+rVV10) used 5.6 vCPU-minutes.", "Of these, the runs added for the analysis of the band edges (methods run: r²SCAN+rVV10) used 3.5 vCPU-minutes.", "A calculation may also rest on runs that weren't added for it."]}}